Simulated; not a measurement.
{"formula": "Nb3VMn8", "space_group": "P1", "property": "magnetic moments under pressure", "method": {"name": "r²SCAN, from cells of slightly less and more volume with the shape and atoms relaxed, at 0 K", "program": "dft", "known_error": "In our tests of r²SCAN on three strongly magnetic metals, the net moment's fall with pressure was within 12% of the measured one in two of them, but three times too small in YFe₂, and in 29 crystals whose d ln m/d ln V was 1 or more, another meta-GGA found no magnetic order in half, and typically differed by a factor of two in the rest."}, "notes": ["r²SCAN can give V, Cr or Mn moments that are too large, or that the real metal lacks, and may then make it far too soft. In one test, on ten metals in which a third or more of the atoms were of those elements and had at least 1 μB, three bulk moduli were 24 to 43% below the measured ones, and the rest within 18%.", "The remaining notes are on the crystal's structure and ground state.", "A non-collinear magnetic order, of which none was calculated, may be lower.", "r²SCAN can give a metal moments that are too large, or that the real one lacks, and can choose the wrong order.", "r²SCAN's large moments on Mn made several metals' volumes over 5% too large in our tests."], "values": {"log_moment_slope_with_log_volume": 1.66, "hydrostatic_bulk_modulus_GPa": 102}, "structure": {"cell": {"a": 4.976, "b": 4.981, "c": 8.506, "alpha": 73.84, "beta": 74.32, "gamma": 60.34}, "sites": [["Nb", "1a", 0, 0, 0], ["Nb", "1a", 0.1167, 0.1256, 0.6221], ["Nb", "1a", 0.5105, 0.4535, 0.4933], ["V", "1a", 0.6319, 0.5725, 0.1193], ["Mn", "1a", 0.0505, 0.5332, 0.3019], ["Mn", "1a", 0.0634, 0.5548, 0.8113], ["Mn", "1a", 0.0767, 0.0157, 0.3097], ["Mn", "1a", 0.3154, 0.2889, 0.0607], ["Mn", "1a", 0.5476, 0.5651, 0.8063], ["Mn", "1a", 0.5618, 0.0234, 0.3098], ["Mn", "1a", 0.575, 0.0449, 0.815], ["Mn", "1a", 0.8166, 0.7873, 0.5595]], "relaxed_in": "r²SCAN", "starting_structure": "a calculated one from the Alexandria database"}, "ground_state": {"method": "r²SCAN", "program": "dft", "energy_above_hull_meV_per_atom": 70, "magnetic_order": "antiferromagnetic"}, "notes_on_the_results": {"notes": ["With 2% less and more volume (steps of 0.02 in ln V), and the shape and atoms relaxed, in the same magnetic order, the pressure changes by +2.11 and −1.97 GPa, which is a bulk modulus of 102 GPa. Each 1% of volume changes a by 0.32%, b by 0.35% and c by 0.32%, and the angles too.", "The integral of the spin density's size, which is 2.38 μB per atom, changes by −3.42% when squeezed and by +3.20% when stretched, so d ln m/d ln V is 1.66.", "The remaining notes are on the crystal's structure and ground state.", "The crystal's relaxation began in space group R3m with 12 atoms in the primitive cell, and didn't keep that symmetry."]}, "run_times": {"this_property": ["r²SCAN relaxation in a fixed cell, 9 runs (24 atoms, 250 k-points, spin-polarised): from 5.0 min (4 steps) to 12 min (7 steps) on 16 vCPUs (Intel Xeon), summing to 78 min."]}}